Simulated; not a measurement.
{"formula": "MgRh3O6", "space_group": "P2/m", "property": "relaxed structure and formation energy", "method": {"name": "r²SCAN", "program": "dft", "known_error": "On oxides and halides in our tests, it missed measured formation enthalpies by 0.07 eV per atom and volumes by 1% on average. Its competing phases and elements may have used any of our builds. Put on one zero, their energies agreed within 0.13 meV per atom in nine of ten, but about one magnetic run in fifty ended in another state."}, "notes": ["A learned potential took the relaxation's first steps, and DFT finished it. No distortion of lower symmetry was looked for, except any that an order of spins or orbitals brings, so the crystal may be unstable against one.", "The hull is built from a list of measured and predicted phases of these elements, in the same method. Most of those were relaxed by a learned potential and then loosely by DFT, which in a few left the potential's cell as it was.", "In our tests the cohesive energies of 22 transition metals missed by 0.4 eV per atom on average, and a compound carries its elements' errors in proportion.", "The states at the Fermi level are averaged over about 0.1 eV.", "A label such as Rh1 counts that element's sites, in the structure's order.", "The formation energy is relative to hcp Mg, fcc Rh and O₂ molecules.", "Our list of phases has no other structure of this formula, so none was compared.", "Without a U, r²SCAN can turn an insulating oxide or halide with moments into a metal.", "r²SCAN can give a metal moments that are too large, or that the real one lacks, and can choose the wrong order."], "values": {"formation_energy_eV_per_atom": -1.261, "energy_above_hull_meV_per_atom": 73, "cohesive_energy_eV_per_atom": 4.77, "band_gap_eV": 0.0, "states_at_fermi_level_per_eV_per_atom": 0.38, "unenhanced_sommerfeld_coefficient_mJ_per_K2_per_mol_of_atoms": 0.89, "density_g_per_cm3": 6.54, "volume_Å3_per_atom": 10.89, "magnetic_order": "ferrimagnetic", "kind_of_order_is_decided_in_this_method": true, "net_moment_μB_per_formula_unit": 0.38, "dimensions_of_bonding": 3, "is_polar": false, "nearest_neighbours_Å": {"Rh–O": 1.86, "Mg–O": 2.13}, "neighbours": {"Mg": "8 O (4 at 2.13, 2 at 2.39 and 2 at 2.76 Å)", "Rh1": "6 O (4 at 2.01 and 2 at 2.07 Å) [RhO₆ octahedron, angles 80 to 100°]", "Rh2": "6 O (4 at 1.94 and 2 at 2.03 Å) [RhO₆ octahedron, angles 75 to 105°]", "Rh3": "4 O (2 at 1.86 and 2 at 1.95 Å) and 2 Rh at 3.07 Å [RhO₄ square]", "O1": "3 Rh (1 at 1.86 and 2 at 1.94 Å) and 1 Mg at 2.76 Å", "O2": "3 Rh (1 at 1.95 and 2 at 2.01 Å) and 1 Mg at 2.39 Å", "O3": "2 Rh at 2.03 and 2.07 Å and 2 Mg at 2.13 Å"}, "shortest_distances_of_other_pairs_Å": {"Mg–Mg": 3.07, "Mg–Rh": 3.4}, "lowest_mixture_of_other_formulas": [{"formula": "MgRh2O4", "space_group": "Fd-3m", "share_of_atoms": 0.7, "formation_energy_eV_per_atom": -1.496, "structure_is_from": "the Materials Project"}, {"formula": "RhO2", "space_group": "P4_2/mnm", "share_of_atoms": 0.3, "formation_energy_eV_per_atom": -0.956, "structure_is_from": "the Materials Project"}], "energy_above_that_mixture_meV_per_atom": 73}, "structure": {"cell": {"a": 6.056, "b": 3.074, "c": 6.189, "beta": 109.08}, "sites": [["Mg", "1a", 0, 0, 0], ["Rh", "1e", 0.5, 0.5, 0], ["Rh", "1f", 0, 0.5, 0.5], ["Rh", "1g", 0.5, 0, 0.5], ["O", "2m", 0.1846, 0, 0.4711], ["O", "2m", 0.4154, 0, 0.1674], ["O", "2n", 0.1404, 0.5, 0.8455]], "relaxed_in": "r²SCAN", "before_relaxation": {"source": "a calculated one from the Alexandria database", "space_group": "P2/m", "cell": {"a": 6.14, "b": 3.118, "c": 6.269, "beta": 108.89}, "sites": [["Mg", "1a", 0, 0, 0], ["Rh", "1e", 0.5, 0.5, 0], ["Rh", "1f", 0, 0.5, 0.5], ["Rh", "1g", 0.5, 0, 0.5], ["O", "2m", 0.185, 0, 0.4721], ["O", "2m", 0.4151, 0, 0.1671], ["O", "2n", 0.1394, 0.5, 0.8471]]}}, "notes_on_the_results": {"notes": ["Through its 8 O, Mg shares edges with 2 Mg and 10 Rh. Through their 6 O, Rh1 and Rh2 each share edges with 4 Mg and 2 Rh, and corners with 6 Rh (Rh–O–Rh 120 to 127°). Through its 4 O, Rh3 shares edges with 2 Mg, and corners with 8 Rh (Rh–O–Rh 121 to 127°)."]}, "run_times": {"relaxation_and_ground_state": ["The learned potential PET-MAD, first guess at the structure, which DFT may not use (10 atoms): 13 s on 4 vCPUs (Intel Xeon).", "r²SCAN single point, 7 runs (10 atoms): from 11 s (270 k-points, light settings) to 20 s (270 k-points, spin-polarised, light settings) on 4 vCPUs (AMD EPYC), summing to 1.9 min.", "r²SCAN single point, 18 runs (spin-polarised): from 7 s (10 atoms, 280 k-points, light settings) to 35 s (20 atoms, 140 k-points, light settings) on 16 vCPUs, summing to 4.6 min.", "r²SCAN relaxation, 2 runs (10 atoms, spin-polarised): 23 s (784 k-points, 4 steps) and 25 s (336 k-points, 8 steps) on 16 vCPUs (AMD EPYC).", "r²SCAN single point with band energies (10 atoms, 784 k-points, bands at 568 k-points, spin-polarised): 22 s on 16 vCPUs (AMD EPYC).", "Together these used 1.7 vCPU-hours."]}}